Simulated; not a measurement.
{"formula": "ScCoRu2C", "space_group": "P4/mmm", "property": "optical response and colour of a metal", "method": {"name": "r²SCAN", "program": "dft", "known_error": "In our tests on 21 metals, its reflectance near 633 nm missed the measured one by 4 percentage points in the median, but by 19 to 28 in copper, TiN and AuAl₂, and in an earlier test by 38 in VN."}, "notes": ["The spectrum is that of independent particles, without local fields or spin–orbit coupling. The free electrons' damping isn't calculated, but taken as 0.1 eV. The transitions between bands are smeared by 0.1 eV, and their lifetimes, which would smooth peaks and dips, are left out.", "A reflectance is a flat surface's at normal incidence, and the colour is that of its mirror reflection in daylight. They and ε are means over polarisations. The film is free-standing and has that mean ε, and the sunlight is AM1.5G. The sphere is far smaller than the wavelength, and a value for a range is a mean over photon energy.", "These are the figures of the magnetic order that is given, and can change much with that order. The plasma energy and colour can be far off if the moments are false.", "The lowest plasmon is taken as the first energy at which ε₁ rises through zero with an ε₂ under 2, or under 5 if that zero is sharp. The strongest peak of energy loss can lie far higher. Over 8 eV ε₁ often grazes zero, so the plasmon can be many eV wide, and another zero could have counted. Its energy hasn't been tested against measurement.", "The remaining notes are on the crystal's structure and ground state.", "r²SCAN puts the magnetic metals Cr, Fe and Co too low in energy beside many of their compounds, so one that has been made can seem unstable, most of all where that element is among its competing phases."], "caution": "The crystal's structure or ground state is in some doubt; see the notes after the results.", "structure": {"cell": {"a": 4.082, "c": 3.792}, "sites": [["Sc", "1a", 0, 0, 0], ["Co", "1c", 0.5, 0.5, 0], ["Ru", "2e", 0, 0.5, 0.5], ["C", "1d", 0.5, 0.5, 0.5]], "relaxed_in": "r²SCAN", "starting_structure": "a calculated one from the Open Quantum Materials Database"}, "values": {"unscreened_plasma_energy_of_free_electrons_eV": 3.11, "least_unscreened_plasma_energy_over_polarisations_eV": 2.95, "polarisation_of_plasmon_and_onset": "none, as they are those of the mean ε", "lowest_plasmon_eV": 14.02, "interband_onset_eV": null, "reflectance_percent": {"450 nm": 50, "550 nm": 52, "633 nm": 51, "650 nm": 50}, "permittivity_at_633_nm": {"ε1": 12, "ε2": 23}, "interband_ε2": {"0.5 eV": 34, "0.75 eV": 27, "1 eV": 25, "1.25 eV": 21, "1.5 eV": 20, "2 eV": 23, "3 eV": 25, "5 eV": 9.3}, "colour_CIELAB": {"L*": 77, "a*": -2, "b*": 2, "C*": 2}, "sunlight_absorbed_by_an_opaque_piece_percent": 48, "daylight_through_a_10_nm_film_percent": 19, "width_of_hyperbolic_range_eV": 0.0, "absorption_of_a_small_sphere_in_water_um2_per_um3": {"400 to 700 nm": 8.8, "700 to 1350 nm": 4.3}, "mean_interband_ε2_from_800_to_2500_nm": 25}, "ground_state": {"method": "r²SCAN", "program": "dft", "energy_above_hull_meV_per_atom": 12, "magnetic_order": "antiferromagnetic"}, "notes_on_the_results": {"notes": ["The free electrons' plasma energy is 3.11 eV (3.2 across c and 2.9 along c). The mean ε₁ first rises through zero at 0.63 eV, but with an ε₂ of 34 that is too damped to count as a plasmon. The lowest zero that is sharp, or has little loss, is the plasmon at 14.02 eV.", "Up to 8 eV, the mean ε₂ of the transitions between bands has a local peak of 25 at 3.1 eV. It is already over 1 at 0.3 eV, the lowest energy that is looked at, so no onset is given. A clear window, in which it stays under 1 just above the plasmon, is looked for only where the plasmon lies under 5 eV.", "At 633 nm, by axis, ε is 14 + 18i across c and 9.0 + 32i along c. Depending on the polarisation, it reflects 47% across c and 58% along c, a contrast of 11 points.", "The absorption of a small sphere of it in water has no strong, clear peak between 0.5 and 5 eV, but rises to 53 μm² per μm³ by 5 eV. The sphere's plasmon needs ε₁ near −3.5 and a small ε₂.", "From 3.34 eV to 3.79 eV, ε₁ is negative for one polarisation and positive for another, and that is the widest of several such stretches. But to count as hyperbolic it has to be larger in size than ε₂ in both, and no such range is 0.05 eV wide. Within that stretch it comes nearest at 3.60 eV, where ε is −1.6 + 20i across c and 1.6 + 20i along c.", "The remaining notes are on the crystal's structure and ground state.", "Only some starts reach its moments, and DFT often gives such a metal moments that the real one lacks, so this one's may not be real."]}, "run_times": {"this_property": ["r²SCAN single point with independent-particle optics (10 atoms, 648 k-points, 81 empty bands, spin-polarised): 75 min on 4 vCPUs (AMD EPYC)."]}}